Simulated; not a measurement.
{"formula": "La5Pb3P", "space_group": "P6_3/mcm", "property": "optical response and colour of a metal", "method": {"name": "r²SCAN", "program": "dft", "known_error": "In our tests on 21 metals, its reflectance near 633 nm missed the measured one by 4 percentage points in the median, but by 19 to 28 in copper, TiN and AuAl₂, and in an earlier test by 38 in VN."}, "notes": ["The spectrum is that of independent particles, without local fields or spin–orbit coupling. The free electrons' damping isn't calculated, but taken as 0.1 eV. The transitions between bands are smeared by 0.1 eV, and their lifetimes, which would smooth peaks and dips, are left out.", "A reflectance is a flat surface's at normal incidence, and the colour is that of its mirror reflection in daylight. They and ε are means over polarisations. The film is free-standing and has that mean ε, and the sunlight is AM1.5G. The sphere is far smaller than the wavelength, and a value for a range is a mean over photon energy.", "r²SCAN misplaces the f levels of La, so the transitions from or to them are unreliable."], "caution": "Some of these results are doubtful; see the notes after them.", "structure": {"cell": {"a": 9.646, "c": 7.359}, "sites": [["La", "4d", "1/3", "2/3", 0], ["La", "6g", 0.2368, 0, 0.25], ["Pb", "6g", 0.5979, 0, 0.25], ["P", "2b", 0, 0, 0]], "relaxed_in": "r²SCAN", "starting_structure": "a calculated one from the Materials Project"}, "values": {"unscreened_plasma_energy_of_free_electrons_eV": null, "polarisation_of_plasmon_and_onset": "none, as they are those of the mean ε", "lowest_plasmon_eV": null, "interband_onset_eV": null, "reflectance_percent": {"450 nm": 42, "550 nm": 47, "633 nm": 46, "650 nm": 46}, "permittivity_at_633_nm": {"ε1": 8.5, "ε2": 17}, "interband_ε2": {"0.5 eV": 25, "0.75 eV": 28, "1 eV": 28, "1.25 eV": 16, "1.5 eV": 14, "2 eV": 17, "3 eV": 12, "5 eV": 8.4}, "colour_CIELAB": {"L*": 74, "a*": -1, "b*": 5, "C*": 5}, "sunlight_absorbed_by_an_opaque_piece_percent": 54, "daylight_through_a_10_nm_film_percent": 27, "width_of_hyperbolic_range_eV": 0.0, "absorption_of_a_small_sphere_in_water_um2_per_um3": {"400 to 700 nm": 15, "700 to 1350 nm": 5.4}, "mean_interband_ε2_from_800_to_2500_nm": 22}, "ground_state": {"method": "r²SCAN", "program": "dft", "energy_above_hull_meV_per_atom": 0, "magnetic_order": "none"}, "notes_on_the_results": {"notes": ["In this method it is a semimetal, whose few free carriers depend on how the Fermi level is smeared. Their plasma energy comes out about 0.7 eV (0.6 across c and 0.8 along c), which is too rough to count as a value, and the plasmon gets none either.", "Up to 8 eV, the mean ε₂ of the transitions between bands has local peaks of 29 at 0.9 eV, 18 at 2.0 eV and 15 at 4.2 eV. It is already over 1 at 0.3 eV, the lowest energy that is looked at, so no onset is given.", "At 633 nm, depending on the polarisation, it reflects 46% across c and 48% along c, a contrast of 2 points.", "The absorption of a small sphere of it in water has no strong, clear peak between 0.5 and 5 eV, but rises to 65 μm² per μm³ by 5 eV. The sphere's plasmon needs ε₁ near −3.5 and a small ε₂.", "From 4.01 eV to 4.27 eV, ε₁ is negative for one polarisation and positive for another, and that is the widest of several such stretches. But to count as hyperbolic it has to be larger in size than ε₂ in both, and no such range is 0.05 eV wide. Within that stretch it comes nearest at 4.17 eV, where ε is 1.7 + 15i across c and −1.3 + 12i along c.", "The remaining notes are on the crystal's structure and ground state.", "The ground state's bands, in r²SCAN, touch or overlap only slightly, and that functional can close a real gap.", "Spin–orbit coupling takes the ground state's density of states at the Fermi level from 0.16 to 0.19 per eV per atom."]}, "run_times": {"this_property": ["r²SCAN single point with independent-particle optics (18 atoms, 150 k-points, 278 empty bands): 1.7 h on 16 vCPUs (AMD EPYC)."]}}